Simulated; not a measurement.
{"series": "CH3CCH2*, on the clean faces of conductors", "what_changes": "the face", "about": "These values are gathered from the members' own records, and the series may have further members that aren't given here. A pair of members is compared in the methods that have both. The methods disagree on it if two put it in opposite orders, each by more than any stated margin, and it's otherwise too close to tell if one is within that margin. Signs are counted likewise. A percentage is null where the mean size is within the margin. Agreement between methods doesn't show that they're right.", "quantities": [{"quantity": "the energy of 3 CH4(g) → CH3CCH2* + 3.5 H2(g), in eV", "methods_and_checks": ["Plane-wave PAW DFT. rev-vdW-DF2 made the structures and vibrations, from starts that learned potentials proposed, and r²SCAN+rVV10, optB88-vdW and RPBE are single points on those structures. optB88-vdW is close kin to rev-vdW-DF2, so their agreement shows little, and RPBE has no dispersion, so it binds large fragments too weakly. A star marks what is adsorbed. Each fragment is alone in its cell on a clean face, where a film that grows is crowded and rough. Energies are electronic, with no zero-point energy unless they say so. Against 9 binding energies of H, O and small molecules on Ru, Rh and Ir, derived from measurements, the mean absolute error was 0.33 eV (29% of the mean size) in rev-vdW-DF2, 0.49 (43%) in r²SCAN+rVV10, 0.33 (29%) in optB88-vdW and 0.29 (25%) in RPBE. In rev-vdW-DF2, all of them were too strong. RPBE's error is mostly that of NH₃ and two alkanes, which it binds too weakly or not at all. In rev-vdW-DF2, 7 differences between them of over 0.2 eV (0.61 on average) were 25% off, and 100% had the right sign. So rev-vdW-DF2 missed our pass mark (0.2 eV and 25%, with differences under 50% off and 85% right in sign). Trends between faces are barely tested. No measured case had a halogen, a precursor or a large ligand, or was on Mo or a compound."], "members": [{"member": "Al₃Ti(110)", "rev-vdW-DF2": 2.85, "r²SCAN+rVV10": 3.17, "optB88-vdW": 2.78, "RPBE": 3.66}, {"member": "C49-TiSi₂(021)", "rev-vdW-DF2": 2.23, "r²SCAN+rVV10": 2.51, "optB88-vdW": 2.22, "RPBE": 3.3}, {"member": "C54-TiSi₂(111)", "rev-vdW-DF2": 2.27, "r²SCAN+rVV10": 2.56, "optB88-vdW": 2.28, "RPBE": 3.34}, {"member": "C54-TiSi₂(131)", "rev-vdW-DF2": 1.88, "r²SCAN+rVV10": 2.15, "optB88-vdW": 1.92, "RPBE": 3.19}, {"member": "Co(0001)", "note": "In DFT 1 of its 4 starts didn't stay whole, and the lowest of those became CH3CCH* + H*, so this minimum may be a high and short-lived one, whose energy is no guide to how strongly the face binds it.", "rev-vdW-DF2": 2.3, "r²SCAN+rVV10": 2.68, "optB88-vdW": 2.39, "RPBE": 3.59}, {"member": "CoSi(100)", "rev-vdW-DF2": 1.91, "r²SCAN+rVV10": 2.13, "optB88-vdW": 1.91, "RPBE": 2.97}, {"member": "Cu(111)", "rev-vdW-DF2": 3.41, "r²SCAN+rVV10": 3.5, "optB88-vdW": 3.39, "RPBE": 4.48}, {"member": "HfN(100)", "rev-vdW-DF2": 2.44, "r²SCAN+rVV10": 2.52, "optB88-vdW": 2.27, "RPBE": 3.35}, {"member": "IrAl(110)", "rev-vdW-DF2": 2.32, "r²SCAN+rVV10": 2.5, "optB88-vdW": 2.42, "RPBE": 3.35}, {"member": "Mo(110)", "note": "In DFT 2 of its 3 starts didn't stay whole, and the lowest of those became CH3CCH* + H*, so this minimum may be a high and short-lived one, whose energy is no guide to how strongly the face binds it.", "rev-vdW-DF2": 1.28, "r²SCAN+rVV10": 1.42, "optB88-vdW": 1.39, "RPBE": 2.5}, {"member": "NiAl(100)", "rev-vdW-DF2": 1.78, "r²SCAN+rVV10": 2.02, "optB88-vdW": 1.7, "RPBE": 2.71}, {"member": "NiSi(010)", "rev-vdW-DF2": 1.88, "r²SCAN+rVV10": 1.95, "optB88-vdW": 1.88, "RPBE": 2.92}, {"member": "NiSi(111)", "rev-vdW-DF2": 1.35, "r²SCAN+rVV10": 1.45, "optB88-vdW": 1.35, "RPBE": 2.37}, {"member": "NiSi₂(111)", "rev-vdW-DF2": 2.38, "r²SCAN+rVV10": 2.62, "optB88-vdW": 2.29, "RPBE": 3.2}, {"member": "Ni₂Al₃(10-11)", "rev-vdW-DF2": 2.12, "r²SCAN+rVV10": 2.34, "optB88-vdW": 2.05, "RPBE": 3.1}, {"member": "RuAl(100)", "rev-vdW-DF2": 2.63, "r²SCAN+rVV10": 3.08, "optB88-vdW": 2.5, "RPBE": 3.32}, {"member": "TiN(100)", "rev-vdW-DF2": 3.12, "r²SCAN+rVV10": 3.27, "optB88-vdW": 2.95, "RPBE": 3.9}, {"member": "Ti₅Si₃(0001)", "note": "It has no spin in r²SCAN+rVV10, which would make the slab a stronger magnet. Its energy includes rev-vdW-DF2's change with spin less the clean slab's, of -0.01 eV. It had the program's warning on its electronic state: unconfirmed state. In DFT 1 of its 2 starts didn't stay whole, and the lowest of those became CH3CCH* + H*, so this minimum may be a high and short-lived one, whose energy is no guide to how strongly the face binds it.", "rev-vdW-DF2": 1.08, "r²SCAN+rVV10": 1.32, "optB88-vdW": 1.19, "RPBE": 2.47}, {"member": "W(110)", "rev-vdW-DF2": 1.05, "r²SCAN+rVV10": 1.08, "optB88-vdW": 1.2, "RPBE": 2.25}, {"member": "tetragonal MoSi₂(110)", "rev-vdW-DF2": 2.0, "r²SCAN+rVV10": 2.24, "optB88-vdW": 2.1, "RPBE": 3.3}, {"member": "tetragonal WSi₂(112)", "rev-vdW-DF2": 2.12, "r²SCAN+rVV10": 2.37, "optB88-vdW": 2.03, "RPBE": 2.86}, {"member": "γ-TiAl(110)", "rev-vdW-DF2": 2.52, "r²SCAN+rVV10": 2.86, "optB88-vdW": 2.54, "RPBE": 3.73}, {"member": "δ-Ni₂Si(100)", "rev-vdW-DF2": 2.32, "r²SCAN+rVV10": 2.52, "optB88-vdW": 2.31, "RPBE": 3.35}, {"member": "ε-TaN(10-11)", "rev-vdW-DF2": 1.15, "r²SCAN+rVV10": 1.2, "optB88-vdW": 1.16, "RPBE": 2.5}, {"member": "η₂-CuAl(001)", "rev-vdW-DF2": 2.47, "r²SCAN+rVV10": 2.83, "optB88-vdW": 2.35, "RPBE": 3.37}, {"member": "θ-CuAl₂(001)", "rev-vdW-DF2": 1.97, "r²SCAN+rVV10": 2.23, "optB88-vdW": 1.86, "RPBE": 2.84}, {"member": "θ-CuAl₂(101)", "rev-vdW-DF2": 2.54, "r²SCAN+rVV10": 2.7, "optB88-vdW": 2.48, "RPBE": 3.44}], "agreement": {"margin": 0.05, "all methods but RPBE": {"on_each_member's_sign": {"agree": 27, "disagree": 0}, "on_each_pair's_order": {"agree": 307, "disagree": 12, "too_close_to_tell": 32}}, "all methods": {"on_each_member's_sign": {"agree": 27, "disagree": 0}, "on_each_pair's_order": {"agree": 280, "disagree": 32, "too_close_to_tell": 39}}, "r²SCAN+rVV10 against rev-vdW-DF2": {"on_each_member's_sign": {"agree": 27, "disagree": 0}, "on_each_pair's_order": {"agree": 321, "disagree": 6, "too_close_to_tell": 24}, "mean_difference": 0.217, "mean_absolute_difference_as_percent_of_the_mean_size": 10.2, "mean_absolute_difference_in_changes_between_members_as_percent_of_their_mean_size": 18.4}, "optB88-vdW against rev-vdW-DF2": {"on_each_member's_sign": {"agree": 27, "disagree": 0}, "on_each_pair's_order": {"agree": 312, "disagree": 7, "too_close_to_tell": 32}, "mean_difference": -0.017, "mean_absolute_difference_as_percent_of_the_mean_size": 3.4, "mean_absolute_difference_in_changes_between_members_as_percent_of_their_mean_size": 15.6}, "RPBE against rev-vdW-DF2": {"on_each_member's_sign": {"agree": 27, "disagree": 0}, "on_each_pair's_order": {"agree": 284, "disagree": 25, "too_close_to_tell": 42}, "mean_difference": 1.04, "mean_absolute_difference_as_percent_of_the_mean_size": 48.8, "mean_absolute_difference_in_changes_between_members_as_percent_of_their_mean_size": 34.2}}}]}